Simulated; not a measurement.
{"formula": "YScUO6", "space_group": "P-31c", "property": "band gap", "method": {"name": "HSE06, without phonons or spin–orbit coupling, but for the values that name the coupling", "program": "dft", "known_error": "In our three tests on gaps that end in an empty f level, HSE06 without spin–orbit coupling lay 0 to 1.1 eV above the measured optical gap."}, "notes": ["The change that spin–orbit coupling makes to the gap is from HSE06 made self-consistent with it."], "structure": {"cell": {"a": 5.529, "c": 9.424}, "sites": [["Y", "2b", 0, 0, 0], ["Sc", "2c", "1/3", "2/3", 0.25], ["U", "2d", "2/3", "1/3", 0.25], ["O", "12i", 0.0038, 0.3506, 0.6363]], "relaxed_in": "r²SCAN", "starting_structure": "a calculated one from the Alexandria database"}, "values": {"band_gap_eV": 3.91, "gap_type": "indirect, but nearly direct", "valence_top_at": "Γ", "conduction_bottom_at": "M", "least_direct_gap_eV": 3.92, "least_direct_gap_at": "Γ", "band_gap_with_spin_orbit_eV": 3.69, "least_direct_gap_with_spin_orbit_eV": 3.71}, "ground_state": {"method": "r²SCAN", "program": "dft", "energy_above_hull_meV_per_atom": 78, "band_gap_eV": 2.31, "band_gap_with_spin_orbit_eV": 2.11, "magnetic_order": "none"}, "run_times": {"this_property": ["HSE06 single point with band energies, 2 runs (18 atoms): 39 s (18 k-points, bands at 2 k-points) and 78 s (48 k-points, bands at 3 k-points) on 16 vCPUs (Intel Xeon).", "HSE06+SOC single point with band energies (18 atoms, 18 k-points, bands at 2 k-points): 5.1 min on 16 vCPUs (Intel Xeon).", "Together these used 1.9 vCPU-hours."]}}